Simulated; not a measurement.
{"formula": "UHSeI", "space_group": "R3m", "property": "Bader charges", "method": {"name": "r²SCAN+rVV10, with Bader's analysis of the density", "program": "our DFT code", "known_error": "In our tests on over 100 crystals, our DFT code's and VASP's mean charges of an element differed by 0.01 e in the median, and by about 0.3 e at most, in perchlorates, where our DFT code's match a calculation with all the electrons."}, "notes": ["A Bader charge is not an oxidation state: in a salt it's usually smaller, and in an alloy it also counts how the atoms share the space.", "Our own script averages the atoms' charges, and gives any maximum of the density on a bond between two like atoms of a non-metal or metalloid to those atoms.", "The values leave out spin–orbit coupling.", "The remaining notes are on the crystal's structure and ground state.", "A partly filled 5f shell has several states in r²SCAN, and a calculation can end in one that is up to 0.1 eV per atom above the lowest, with another gap and another ranking of the magnetic orders.", "The ground state's moments on uranium are the spins alone, without the orbital moments that spin–orbit coupling brings. The real moments on uranium, and their order, may be quite different, or they may vanish.", "r²SCAN puts the filled 5f levels of uranium too high and the empty ones too low, so the real gap may be much wider than r²SCAN's.", "r²SCAN+rVV10 can choose the wrong magnetic order, or give one to a crystal that really has none."], "structure": {"cell": {"a": 3.921, "c": 21.504}, "sites": [["U", "3a", 0, 0, 0], ["H", "3a", 0, 0, 0.3403], ["Se", "3a", 0, 0, 0.5866], ["I", "3a", 0, 0, 0.7691]], "relaxed_in": "r²SCAN+rVV10", "starting_structure": "a calculated one from the Alexandria database"}, "values": {"mean_charges_e": {"U": 1.92, "H": -0.55, "Se": -0.9, "I": -0.47}, "mean_basin_volumes_Å3": {"U": 19.2, "H": 6.5, "Se": 32.3, "I": 37.5}}, "ground_state": {"method": "r²SCAN+rVV10", "program": "our DFT code", "energy_above_hull_meV_per_atom": 48, "magnetic_order": "ferromagnetic"}, "run_times": {"this_property": ["Our DFT code, r²SCAN+rVV10 single point with Bader charges (4 atoms, 512 k-points, spin-polarised): 63 s on 4 vCPUs (Intel Xeon)."]}}